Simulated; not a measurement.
{"formula": "Sc2Co2Zn", "space_group": "C2/c", "property": "Bader charges", "method": {"name": "r²SCAN, with Bader's analysis of the density", "program": "our DFT code", "known_error": "In our tests on over 100 crystals, our DFT code's and VASP's mean charges of an element differed by 0.01 e in the median, and by about 0.3 e at most, in perchlorates, where our DFT code's match a calculation with all the electrons."}, "notes": ["A Bader charge is not an oxidation state: in a salt it's usually smaller, and in an alloy it also counts how the atoms share the space.", "Our own script averages the atoms' charges, and gives any maximum of the density on a bond between two like atoms of a non-metal or metalloid to those atoms.", "Electrons between the atoms, as in an electride, count as an atom's unless the density has a maximum there.", "The remaining notes are on the crystal's structure and ground state.", "r²SCAN puts the magnetic metals Cr, Fe and Co too low in energy beside many of their compounds, so one that has been made can seem unstable, most of all where that element is among its competing phases.", "r²SCAN can give a metal moments that are too large, or that the real one lacks, and can choose the wrong order."], "structure": {"cell": {"a": 9.002, "b": 4.954, "c": 7.347, "beta": 106.79}, "sites": [["Sc", "8f", 0.147, 0.1555, 0.1462], ["Co", "8f", 0.1424, 0.3501, 0.5088], ["Zn", "4e", 0, 0.6568, 0.25]], "relaxed_in": "r²SCAN", "starting_structure": "a calculated one from the Alexandria database"}, "values": {"mean_charges_e": {"Sc": 1.48, "Co": -1.19, "Zn": -0.57}, "mean_basin_volumes_Å3": {"Sc": 11.5, "Co": 18.9, "Zn": 17.8}}, "ground_state": {"method": "r²SCAN", "program": "our DFT code", "energy_above_hull_meV_per_atom": 108, "magnetic_order": "antiferromagnetic"}, "notes_on_the_results": {"notes": ["The remaining notes are on the crystal's structure and ground state.", "Another structure of this formula, one from Alexandria in space group Immm, lies 32 meV per atom below the crystal."]}, "run_times": {"this_property": ["Our DFT code, r²SCAN single point with Bader charges (20 atoms, 288 k-points, spin-polarised): 93 s on 16 vCPUs (AMD EPYC)."]}}